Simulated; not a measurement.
{"formula": "KH2PO4", "space_group": "Fdd2", "property": "vacancy", "of": {"defect": "P vacancy", "charge": 0}, "method": {"name": "r²SCAN supercell, relaxed in a fixed cell", "program": "dft", "known_error": "In 25 pure metals the vacancy's energy was 0.3 eV from the measured one on average and up to 1.1 eV off, and five vacancies other than O's in compounds with a gap were 0.2 to 1.1 eV too low; no alloy or metallic compound was checked, and of magnetic compounds only two oxides, whose O vacancies were 0.3 and 0.9 eV too high."}, "notes": ["It is in a supercell of 64 atoms that repeats every 10.2 Å.", "In the compound the chemical potential of P is at most its element's, and wherever it is lower, the vacancy costs less by as much.", "Only the neutral defect was calculated, though in a crystal with a gap a charged one may cost less.", "The remaining notes are on the crystal's structure and ground state.", "The gap in r²SCAN is typically 20 to 30% too narrow, by our tests."], "values": {"formation_energy_with_its_atom_put_in_its_element_eV": 10.59, "the_same_with_no_atom_moved_eV": 16.71, "element_as": "black P (space group Cmce; measured enthalpies usually start from red P or else from white P, which lies higher)", "change_of_net_moment_muB": 1.0}, "structure": {"cell": {"a": 10.597, "b": 10.522, "c": 6.948}, "sites": [["K", "8a", 0, 0, 0], ["H", "16b", 0.0351, 0.184, 0.6171], ["P", "8a", 0, 0, 0.4805], ["O", "16b", 0.034, 0.3851, 0.1184], ["O", "16b", 0.1161, 0.0343, 0.3652]], "relaxed_in": "r²SCAN", "starting_structure": "a measured one from the Crystallography Open Database"}, "ground_state": {"method": "r²SCAN", "program": "dft", "energy_above_hull_meV_per_atom": 0, "magnetic_order": "none"}, "notes_on_the_results": {"notes": ["Relaxing moves the nearest atoms: 4 O by between 0.88 Å inwards and 0.60 Å outwards. That counts only the distance from the site, and the whole move is up to 1.48 Å. The distances that shorten by 0.4 Å or more, to under 3.6 Å, are 1 H–O from 2.64 to 0.97 Å, 3 H–O from 1.49 to 1.02 Å, 2 O–O from 2.54 to 1.34 Å, 1 H–K from 3.31 to 2.70 Å, 1 H–K from 5.00 to 3.38 Å, 1 O–P from 4.59 to 3.56 Å and 12 more, which may include new bonds. One further H atom moves by 1.8 Å.", "The crystal's gap in r²SCAN is 6.27 eV, and the vacancy leaves 1.0 electrons in it, about 0.9 eV above the valence band, and 1.0 empty states in it, about 2.7 eV above the valence band. Further filled levels lie up to about 0.3 eV above the valence band.", "A learned potential (PET-OMat) gave DFT its first guess. It also pushed the atoms around this vacancy to look for other minima, and the lowest that it reached in that way led DFT to the same energy as another starting structure. Eight further starting structures for DFT had a new bond or two between the vacancy's anions, or one anion moved into the empty site. One of the second kind gave the lowest form. Also relaxed: the same site from a starting structure with bonded anions, 0.17 eV higher (its largest move is H's 1.59 Å, its shortest new contact is H–O at 0.97 Å and its highest filled level lies about 1.0 eV above the valence band); the same site from its first guess, 0.41 eV higher (its largest move is H's 1.86 Å, its shortest new contact is H–O at 0.97 Å and its highest filled level lies about 0.3 eV above the valence band); the same site from a starting structure with bonded anions, 1.20 eV higher (its largest move is O's 1.95 Å, its shortest new contact is H–O at 0.99 Å and its highest filled level lies about 1.0 eV above the valence band); the same site from a starting structure with bonded anions, 1.30 eV higher; the same site from a starting structure with bonded anions, 1.44 eV higher; the same site from a starting structure with an anion in the empty site, 1.65 eV higher; the same site from the undistorted crystal, 1.80 eV higher."]}, "run_times": {"this_property": ["The learned potential PET-OMat, relaxations of a supercell with a vacancy (63 atoms, 1 defect position): 2.4 min on 16 vCPUs (AMD EPYC).", "r²SCAN relaxation in a fixed cell, 23 runs (2×2×2 k-mesh): from 22 s (63 atoms, spin-polarised, 5 steps) to 1.9 min (63 atoms, spin-polarised, 22 steps) on 16 vCPUs, summing to 21 min.", "r²SCAN single point, 25 runs (63 atoms, spin-polarised): from 17 s (2×2×2 k-mesh) to 71 s (3×3×3 k-mesh) on 16 vCPUs (Intel Xeon), summing to 12 min.", "r²SCAN single point, 2 runs (16 atoms): 8 s (32 k-points) and 13 s (108 k-points) on 4 vCPUs (Intel Xeon).", "Together these used 9.7 vCPU-hours.", "Its runs, timed or not, include those on the perfect crystal, but not any shared ones behind its element's energy."]}}